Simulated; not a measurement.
{"material": "amorphous Si₄₉C₄₀H₁₁ at 2.428 g/cm³", "nominal_atomic_percent": {"C": 40.0, "H": 11.0, "Si": 49.0}, "how_its_cells_were_made": "Learned potentials (NEPs) cooled 6 melts of about 109 atoms (starting temperature 3400 to 3800 K) at 32 to 130 K/ps, at the stated density. Of several coolings of each, the amorphous one of lowest energy was annealed by the learned potential PET-MAD. The amorphous ones were 6 from the NEP fitted to PBEsol. VASP, in r²SCAN+rVV10 without spin, then relaxed each glass's atoms at 0 K. Springs hindered gas molecules from forming while it was hot. The density is an input. So fast a quench leaves far more dangling bonds than a real film has, and the composition may really crystallise or unmix.", "cells": 6, "density": {"method": "It's an input.", "g_per_cm3": 2.43}, "pressure": {"method": "The static pressure at that density, in r²SCAN+rVV10 by our DFT code.", "known_error": "It was within 1.5 GPa of VASP's in 19 films. It depends on the quench, and isn't a prediction of a deposited film's stress.", "gpa": -7.4}, "thermal_conductivity": {"method": "Calculated by the harmonic theory of Allen and Feldman, in r²SCAN+rVV10 without spin, by our plane-wave PAW DFT code. That relaxed each cell's atoms again at its volume, to 0.003 eV/Å, and found its force constants by perturbation theory, at 500 eV and the k-point (¼, ¼, ¼). They were interpolated to 4×4×4 wavevectors, with the long-ranged forces of the Born charges. Those forces are left out in cells 1 and 3, where the filled and empty levels at that k-point, which may be a defect's, lie within 0.5 eV, and the levels there are smeared by 0.05 eV. A mode's diffusivity sums its couplings to the others by the heat flux, and we gave that sum's delta function a Gaussian's standard deviation of 1.6 meV, which is four spacings of the lower half of the modes. The modes have Bose–Einstein statistics, and the structure is frozen at every temperature. Anharmonicity, the long free paths of sound waves, any electrons' heat and a film's interfaces are left out.", "known_error": "It failed its check, and can read far too low. For 17 films of silicon nitride, silicon and carbon at room temperature, it gave a median 0.7 of the measured value, and 0.4 to 1.0 for eight in ten. It told them apart no better than one constant does. Hydrogenated silicon came out at a third of the measured value, and a bulk diamond-like carbon at under a tenth. Three carbon films read 0.8 to 1.5 at room temperature, and 0.4 to 0.9 at 100 K.", "numerical_tests": "In tests on ten networks' cells, more k-points moved the value at 300 K by 1% or less, and the Born charges' forces by up to 3%. Twice the atoms raised silicon's by 11%. VASP's force constants, with our own sum, agreed within about 1% in one cell.", "cautions": ["Some of these results are doubtful; see the notes after them."], "at_300_k_w_per_m_k": 1.02, "its_standard_error_over_the_cells": 0.02, "by_cell_at_300_k_w_per_m_k": {"1": 1.01, "2": 1.04, "3": 0.945, "4": 1.05, "5": 1.02, "6": 1.05}, "thermal_diffusivity_at_300_k_mm2_per_s": 0.533, "by_temperature_w_per_m_k": {"100 K": 0.429, "150 K": 0.662, "200 K": 0.825, "250 K": 0.938, "300 K": 1.02, "400 K": 1.12, "500 K": 1.17, "600 K": 1.21}, "notes_on_the_results": {"cautions": ["In cells 2 and 3, halving or doubling the Gaussian changes the value at 300 K by 10 to 11%.", "In every cell, halving or doubling the Gaussian changes the value at 100 K by 18 to 24%."]}}, "minimum_thermal_conductivity": {"method": "Cahill and Pohl's formula, for comparison, with the speeds of sound from Voigt's averages of VASP's r²SCAN+rVV10 elastic constants. For those a learned potential proposed how the ions follow a strain.", "known_error": "For 17 films, the value at 300 K was a median 0.75 of the measured one, and 0.55 to 1.5 for eight in ten. It told them apart no better than one constant does.", "longitudinal_and_transverse_speeds_km_per_s": [9.11, 5.82], "at_300_k_w_per_m_k": 1.5, "at_high_temperature_w_per_m_k": 2.1}, "thermodynamics": {"method": "Our harmonic sums over the same r²SCAN+rVV10 modes of our DFT code, at constant volume.", "known_error": "They weren't checked against measurements. They leave out anharmonicity, expansion, the glass transition and the configurational entropy.", "heat_capacity_j_per_g_k": {"100 K": 0.185, "150 K": 0.363, "200 K": 0.529, "250 K": 0.671, "300 K": 0.786, "400 K": 0.949, "500 K": 1.05, "600 K": 1.12}, "vibrational_entropy_at_300_k_j_per_k_and_mole_of_atoms": 10.9, "zero_point_energy_mev_per_atom": 109.0}, "vibrations": {"method": "Our sums over the same harmonic r²SCAN+rVV10 modes and Allen–Feldman diffusivities of our DFT code, with the cells pooled. A participation ratio is 1 where all atoms share a mode's energy equally.", "known_error": "They weren't checked against measurements. In four cells of various glasses, VASP's wavenumbers agreed within about 5 cm⁻¹ (root mean square). So small a cell describes the lowest band poorly, and overstates a localised mode's participation ratio.", "columns": ["per cent of the modes", "their mean diffusivity in mm²/s", "per cent of the conductivity at 300 K", "their mean participation ratio at Γ", "per cent of the infrared intensity at Γ, by the Born charges of cells 2, 4, 5 and 6"], "by_wavenumber_per_cm": {"0 to 200": [7.3, 1.442, 32.4, 0.32, 0.5], "200 to 400": [28.7, 0.619, 47.8, 0.38, 2.8], "400 to 600": [21.7, 0.305, 13.9, 0.33, 11.0], "600 to 800": [23.9, 0.142, 4.5, 0.21, 58.2], "800 to 1000": [13.6, 0.114, 1.4, 0.13, 20.5], "1000 to 1200": [1.2, 0.006, 0.0, 0.02, 1.0], "1400 to 1600": [0.1, 0.044, 0.0, 0.01, 1.3], "1600 to 1800": [0.1, 0.015, 0.0, 0.01, 1.2], "1800 to 2000": [0.2, 0.003, 0.0, 0.01, 1.0], "2000 to 2200": [2.2, 0.003, 0.0, 0.01, 1.9], "2200 to 2400": [0.7, 0.002, 0.0, 0.01, 0.5], "2800 to 3000": [0.3, 0.0, 0.0, 0.01, 0.0], "3000 to 3200": [0.1, 0.0, 0.0, 0.01, 0.0]}}, "dielectric_response": {"method": "Perturbation theory in r²SCAN+rVV10 by our DFT code, on a shifted 2×2×2 mesh, with the ions' part from the harmonic modes at Γ. One soft mode can dominate that part in a cell, so these are medians over cells 2, 4, 5 and 6.", "known_error": "These weren't checked against measurements, and defect levels in a quenched cell's gap can inflate them. In 16 cells the electronic constant was a median 7% above that of a method in VASP, and the static one 11%.", "electronic_dielectric_constant": 7.59, "static_dielectric_constant": 11.7, "mean_born_charges_e": {"C": -2.67, "H": -0.59, "Si": 2.32}}, "run_times": ["r²SCAN+rVV10 relaxation, perturbation theory and Allen–Feldman sums in our DFT code, 2 runs (108 atoms): 490 to 529 s each on 16 vCPUs (AMD EPYC).", "r²SCAN+rVV10 relaxation, perturbation theory with a field and Allen–Feldman sums in our DFT code, 4 runs (108 to 110 atoms): 583 to 803 s each on 16 vCPUs (AMD EPYC)."]}